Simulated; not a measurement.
{"formula": "La2O2(SO4)", "space_group": "C2/c", "property": "relaxed structure and ground state", "method": {"name": "vdW-DF-cx", "program": "VASP 6.6.1", "in_general": "The crystal is relaxed with density functional theory in VASP, a plane-wave PAW code, using vdW-DF-cx, a nonlocal van der Waals functional, with spin. DFT starts from a learned potential's guess (PET-MAD or PET-OMat) where that lies near the starting structure, and from the starting structure too where the guess goes far. A few collinear magnetic orders are tried wherever a moment survives, and the relaxation keeps the starting symmetry unless such an order lowers it. All this is at 0 K, for perfectly ordered crystals, without zero-point energy, spin–orbit coupling or a Hubbard U. VASP gives the energies, forces and stresses, and our own optimiser moves the atoms and the cell, with the stress corrected for the finite cutoff."}, "structure": {"cell": {"a": 14.322, "b": 4.266, "c": 8.342, "beta": 107.05}, "sites": [["La", "8f", 0.1673, 0.0065, 0.0837], ["S", "4e", 0, 0.4433, 0.25], ["O", "8f", 0.0011, 0.2374, 0.3961], ["O", "8f", 0.0902, 0.3625, 0.7935], ["O", "8f", 0.247, 0.4865, 0.6234]], "relaxed_in": "vdW-DF-cx", "starting_structure": "a calculated one from the Materials Project", "before_relaxation": {"space_group": "C2/c", "cell": {"a": 14.371, "b": 4.28, "c": 8.373, "beta": 107.07}, "sites": [["La", "8f", 0.1673, 0.0059, 0.0836], ["S", "4e", 0, 0.442, 0.25], ["O", "8f", 0.0009, 0.2387, 0.3939], ["O", "8f", 0.0887, 0.3661, 0.7932], ["O", "8f", 0.2473, 0.4868, 0.6236]]}}, "values": {"volume_Å3_per_atom": 13.53, "density_g_per_cm3": 5.53, "formation_energy_eV_per_atom": -2.832, "band_gap_eV": 4.74, "least_direct_gap_eV": 4.93, "magnetic_order": "none"}, "notes_on_the_results": {"notes": ["Relaxed La₂O₂(SO₄): space group C2/c, 18 atoms in the primitive cell, 13.53 Å³ per atom, 5.53 g/cm³", "Neighbours: La has 8 O at 2.37 to 2.81 Å [1 more O at 3.37 Å]. S has 4 O (2 at 1.49 and 2 at 1.50 Å). O1 has 1 S at 1.50 Å and 2 La at 2.65 and 2.66 Å. O2 has 1 S at 1.49 Å and 2 La at 2.80 and 2.81 Å. O3 has 4 La at 2.37 to 2.42 Å. The shortest La–La distance is 3.72 Å.", "Formation energy: −2.832 eV per atom, from double hcp La (space group P6_3/mmc), orthorhombic S₈ (space group Fddd) and O₂ molecules.", "Magnetism: no moments survive from a start with parallel spins.", "Band gap (vdW-DF-cx): 4.74 eV, indirect, from a point near k = (0.62, 0.29, −0.39) to Γ. The least direct gap is 4.93 eV, at Γ. Here k is in the reciprocal axes of the conventional cell."]}, "run_times": {"this_calculation": ["VASP, vdW-DF-cx single point, 2 runs (18 atoms): 87 s (24 k-points, spin-polarised, light settings) and 1.8 min (108 k-points) on 32 vCPUs (AMD EPYC).", "The learned potential PET-OMat, finite-difference Hessian to precondition DFT's relaxation (18 atoms): 10 s on 4 vCPUs (AMD EPYC).", "VASP, vdW-DF-cx relaxation (18 atoms, 24 k-points, 3 steps): 3.2 min on 32 vCPUs (AMD EPYC).", "VASP, vdW-DF-cx single point with band energies (18 atoms, 36 k-points, bands at 134 k-points): 6.2 min on 32 vCPUs (AMD EPYC).", "Together these used 6.7 vCPU-hours."]}}